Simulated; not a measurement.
{"film": "amorphous Ga₂O₃", "defect": "an oxygen vacancy", "series": "Oxygen vacancies in amorphous Ga₂O₃, from site to site", "method": "Plane-wave PAW DFT in our DFT code, at the one k-point (¼, ¼, ¼) and at the film's own fixed lattice. r²SCAN found the structures, with the middle of a smooth cutoff at 330 eV in the searches and then at 540 eV. HSE06, DD-PBE0 and HISS are single points at those structures, at 510 eV. DD-PBE0 has 1/ε∞ = 0.307 of exact exchange, by the film's calculated ε∞, and HISS is a double range-separated hybrid. An even number of electrons was relaxed without spin, and then tested for a lower magnetic state in r²SCAN, but in the hybrids only at saddles with a narrow gap. \"HSE06, relaxed\" is no single point, but has each structure converged again in HSE06. At each charge DFT relaxed starting structures about the site, and for a full shell that stayed there a learned potential proposed more. The lowest form at the site was taken, which needn't be the lowest in the cell. Where hops were searched, it then settled, step by step, into any lower minimum that it reaches with its electrons kept, either over less than 0.2 eV or, if that minimum is no hop away, by a way no higher than its lowest hop. Values are for the settled form unless they say otherwise. A vacancy lies at that O site of the perfect film which is left over when all O are matched to those by the least movement, so it can move while trapped electrons stay on some of the same metals. An ionised one often settles at another site, and its main level then includes that move. Annealing, which wasn't done, would let an ionised one find lower sites and the glass close up further about it, and so raise its levels. A formation energy has the Fermi level at the conduction edge, counts O from ½O₂ and H from ½H₂ at rest, and has Kumagai and Oba's correction for a charge's images. A level (q/q′) is the Fermi level at which those charges tie. Levels are counted from the same method's conduction edge in the perfect cell, with its atoms at rest, so a negative one is in the gap and a positive one in the band. That edge is at Γ, from a 2×2×2 mesh. Electrons that spread over more than a quarter of the atoms are the band's, and give no value. Atoms' shares and charges, lengths and harmonic wavenumbers are r²SCAN's. A free energy adds the ideal gas and three modes for each atom that comes or goes, and no other change in the film's vibrations or edges. To see whether the glass itself had relaxed, each full shell's form was undone, with any missing O put back in the best of up to 25 holes. A form one hop away wasn't, and may include such a gain. It's the end of one of the lowest few hops, and others may end lower. In, Ga and Zn count as bonded to O within 2.65, 2.35 and 2.5 Å, and to H within 2.45, 2.2 and 2.25. A bond to O is broken or made if it passes that by 0.15 Å on both sides. Coordinates are in Å from the O, the vacant site, the H or the middle of two H.", "film's_making": "The film is modelled by 8 cubic, periodic and stoichiometric cells of 180 atoms, with no surface and no hydrogen of their own. A learned potential cooled each from a melt, at 10 K/ps from 1,900 to 700 K, at no pressure. r²SCAN relaxed the cells to zero pressure, though a cube keeps a shear stress of about 1 GPa, and aged them: it put a vacancy (neutral, and +2) or a proton at each O, or a hydride beside each metal atom, relaxed, undid that and relaxed again, and kept any form that was over 0.04 eV lower with no O–O or metal–metal bond. A wider search can still find lower ones. A sputtered or ALD film isn't made so, and its structure may differ.", "known_errors": "At 34 sites r²SCAN's search was repeated with twice the effort and another seed. Of their 60 forms, 49 kept their energy within 0.05 eV. Seven came out lower, by up to 0.4 eV (about 30% of r²SCAN's gap), and four higher, by up to 0.75. Forms in five compositions were relaxed again in cells eight times as large, in r²SCAN at the lower cutoff and with no new search. Some bare vacancies then gave their electrons to the band, and fell by 0.4 to 1.5 eV (30% of r²SCAN's gap or more), so the small cell can hold forms that a film wouldn't. They were all three neutral ones whose filled level lay within 0.3 eV of the conduction edge, three of 13 from there to 0.7, and seven of nine at +1 within 0.6, but none of 13 deeper forms. With electrons kept at the defect, 39 levels moved by 0.05 eV (root mean square; 4% of that gap), and 81 formation energies by 0.06, but 20 others, in which more than five atoms move over 0.5 Å, by 0.18 (15%). At the same structures, 16 r²SCAN levels differed in VASP by 0.04 eV, and 40 formation energies by 0.07 (root mean squares; 3 and 5% of the gap). From each method's conduction edge, 29 levels lay on average 0.57 eV higher in r²SCAN than in the RPA with G₀W₀'s edge, and 0.40 higher in HSE06 (19 and 14% of G₀W₀'s gap). DD-PBE0's and HISS's differed from the RPA's by 2 and 5% of it (root mean squares), though their gaps are 17% wider. Where the ionised vacancy barely stays at its site, how far it settles depends on the search. ", "lab_check": "We found no measured thermodynamic level or formation energy of this defect in an amorphous film, so those and their trends with composition are unchecked. In crystalline ZnO, each method makes the vacancy deep, with no stable +1 charge, as is observed. Its filled level's depth there was 32% (1.0 eV) less than its absorption peak's energy in HSE06, which misses our bar of 0.8 eV, and 9 to 11% less in DD-PBE0 and HISS. With no bar set, 53 neutral vacancies' filled levels in amorphous InGaZnO₄ were compared with the mean optical depths of states in two sorts of transistor, which were put down to vacancies only by comparison with DFT. On average HSE06's were 17 and 31% too shallow, DD-PBE0's 36 and 13% too deep, and HISS's within 15%. HSE06's gap of amorphous InGaZnO₄ is 21% under measured ones, and DD-PBE0's and HISS's are 8 to 9% over.", "cell": {"atoms": "Ga72 O108", "side_Å": 12.87, "film's_density_g/cm³": 5.26}, "site": "cell 5, site 112 (Ga3), an O that was chosen at random, apart from its cell's others", "that_O_in_the_perfect_film": {"its_metals_(and_how_many_O_each_has)": "Ga at 1.82 Å (4 O), Ga at 1.87 Å (5 O), Ga at 2.16 Å (5 O)", "Bader_charge_e": -1.32, "electron's_potential_energy_over_the_mean_at_O_eV": -0.09, "atoms_within_3.5_Å_xyz": "O 0.00 0.00 0.00; Ga -1.62 -0.49 0.69; Ga 1.12 1.49 -0.06; Ga -0.77 -0.17 -2.01; O -0.12 1.62 -1.93; O -2.30 -0.78 -1.01; O 0.70 -1.25 -2.50; O 1.83 1.40 1.76; O -1.49 -2.18 1.31; O 0.34 3.16 0.23; O -2.73 0.33 1.87; Ga -1.21 2.98 -0.93; Ga 0.04 -3.17 1.22; O 2.79 1.86 -0.83"}, "cell's_gap_eV": {"r²SCAN": 2.28, "HSE06": 3.43, "DD-PBE0": 4.73, "HISS": 4.48, "HSE06, relaxed": 3.5}, "calculated_static_permittivity_in_the_correction": 11.1, "charges": [{"charge": "+2", "starting_structures": "26, of which 2 went to another place or bonding", "has_settled_at_another_O_site": {"its_metals_(and_how_many_O_each_has)": "Ga at 1.91 Å (5 O), Ga at 1.97 Å (5 O), Ga at 2.01 Å (5 O), Ga at 2.25 Å (5 O)", "Bader_charge_e": -1.33, "electron's_potential_energy_over_the_mean_at_O_eV": -0.19}, "from_the_chosen_site_Å": 2.52, "film's_change": {"furthest_move": "O by 1.99 Å", "move_over_0.5_Å": "3 O", "bonds_broken": "3 Ga–O", "bonds_made": "3 Ga–O"}, "atoms_within_3.5_Å_xyz": "O 0.35 -0.61 -1.28; O -0.09 -1.23 1.54; Ga 0.25 1.25 -1.65; Ga -0.74 -1.94 -0.30; Ga -1.20 1.57 1.21; Ga 1.30 -0.10 1.97; O -0.70 2.34 -0.41; O -2.49 0.30 0.46; O 0.46 1.55 2.10; O 2.07 1.50 -1.56; O 2.88 0.26 1.08; Ga 1.64 -1.98 -1.75; O 0.75 -3.08 -0.51; O -2.24 0.37 -2.44; O -1.65 -2.23 -1.95; O -2.20 -2.48 0.80; Ga 3.31 0.45 -0.73", "formation_energy_eV": {"r²SCAN": 4.49, "HSE06": 4.76, "DD-PBE0": 5.89, "HISS": 5.79, "HSE06, relaxed": 4.83}, "of_which_the_images'_correction_in_r²SCAN_eV": 0.53, "a_lower_form_one_hop_away": {"hop": "the vacancy moves", "barrier_in_r²SCAN_eV": 0.41, "formation_energy_eV": {"r²SCAN": 4.39, "HSE06": 4.65, "DD-PBE0": 5.77, "HISS": 5.61, "HSE06, relaxed": 4.71}}, "formation_energy_at_the_chosen_site,_before_it_settles_eV": {"r²SCAN": 4.77, "HSE06": 5.02, "DD-PBE0": 6.11, "HISS": 6.0, "HSE06, relaxed": 5.08}}, {"charge": "+1", "starting_structures": "4, of which 2 gave electrons to the conduction band", "trapped_electrons": {"of_the_highest_filled_level": "Ga with 3 O has 43% (and gains 0.54 e)"}, "film's_change": {"furthest_move": "O by 1.13 Å", "move_over_0.5_Å": "3 O", "bonds_broken": "1 Ga–O", "bonds_made": "2 Ga–O"}, "trapped_electrons'_Kohn–Sham_level_eV": {"r²SCAN": -1.05, "HSE06": -1.63, "DD-PBE0": -2.75, "HISS": -2.25, "HSE06, relaxed": -1.71}, "formation_energy_eV": {"r²SCAN": 4.68, "HSE06": 4.75, "DD-PBE0": 5.34, "HISS": 5.42, "HSE06, relaxed": 4.79}, "of_which_the_images'_correction_in_r²SCAN_eV": 0.12}, {"charge": "0", "starting_structures": "31, of which 5 gave electrons to the conduction band", "trapped_electrons": {"of_the_highest_filled_level": "Ga with 3 O has 29% (and gains 0.79 e), Ga with 4 O has 16% (and gains 0.44 e)", "closest_of_those_metals": "Ga–Ga at 2.78 Å, against 3.46 in the perfect film"}, "film's_change": {"furthest_move": "Ga by 0.44 Å", "bonds_made": "1 Ga–O"}, "atoms_within_3.5_Å_xyz": "Ga -1.23 -0.28 0.65; Ga 0.94 1.37 0.06; O -0.19 1.50 -1.79; O -2.13 -0.66 -1.01; Ga -0.89 -0.20 -2.33; O -1.37 -2.08 1.16; O 0.67 -1.26 -2.44; O 1.79 1.35 1.83; O 0.31 3.14 0.27; O -2.66 0.31 1.79; O 2.67 1.80 -0.75; Ga -1.25 2.95 -0.88; Ga 0.11 -3.14 1.22", "trapped_electrons'_Kohn–Sham_level_eV": {"r²SCAN": -2.05, "HSE06": -2.78, "DD-PBE0": -3.93, "HISS": -3.46, "HSE06, relaxed": -2.84}, "formation_energy_eV": {"r²SCAN": 3.89, "HSE06": 3.69, "DD-PBE0": 3.77, "HISS": 4.01, "HSE06, relaxed": 3.69}, "a_lower_form_one_hop_away": {"hop": "the vacancy moves", "barrier_in_r²SCAN_eV": 2.2, "formation_energy_eV": {"r²SCAN": 3.65, "HSE06": 3.47, "DD-PBE0": 3.55, "HISS": 3.79, "HSE06, relaxed": 3.47}}}], "level_(+2/0)_from_the_conduction_edge_eV": {"r²SCAN": -0.3, "HSE06": -0.54, "DD-PBE0": -1.06, "HISS": -0.89, "HSE06, relaxed": -0.57}, "that_level_with_the_lower_forms_one_hop_away_eV": {"r²SCAN": -0.37, "HSE06": -0.59, "DD-PBE0": -1.11, "HISS": -0.91, "HSE06, relaxed": -0.62}, "stable_charge_at_the_conduction_edge,_before_any_hop": {"r²SCAN": "0", "HSE06": "0", "DD-PBE0": "0", "HISS": "0", "HSE06, relaxed": "0"}, "those_methods_agree_on_it": true, "levels_with_every_charge_at_the_chosen_site_eV": {"(+2/0)": {"r²SCAN": -0.44, "HSE06": -0.66, "DD-PBE0": -1.17, "HISS": -0.99, "HSE06, relaxed": -0.7}, "(+2/+1)": {"r²SCAN": -0.09, "HSE06": -0.26, "DD-PBE0": -0.77, "HISS": -0.58, "HSE06, relaxed": -0.29}, "(+1/0)": {"r²SCAN": -0.79, "HSE06": -1.06, "DD-PBE0": -1.57, "HISS": -1.4, "HSE06, relaxed": -1.1}}, "correlation_energy_U_there,_the_second_electron's_level_less_the_first's_eV": {"r²SCAN": -0.7, "HSE06": -0.8, "DD-PBE0": -0.8, "HISS": -0.82, "HSE06, relaxed": -0.81}, "note_on_the_runs": "A run of rough relaxations has up to four, with the time of all and the steps of the longest.", "run_times": ["rough r²SCAN relaxations of a search, in our DFT code, 27 runs (179 to 180 atoms): 56 to 641 s each on 8 vCPUs (AMD EPYC).", "relaxations with a learned potential, and not DFT, 2 runs (179 atoms): 6 to 7 s each on one shared H100.", "r²SCAN relaxation and single point, in our DFT code, 4 runs (179 atoms): 254 to 407 s each on 8 vCPUs (AMD EPYC).", "single points in HSE06, DD-PBE0, HISS, with the search for lower states, in our DFT code, 5 runs (179 to 180 atoms): 35 to 95 s each on one H200.", "HSE06 relaxation and single point, in our DFT code, 5 runs (179 to 180 atoms): 24 to 46 s each on one H200.", "rough r²SCAN relaxations of a search, in our DFT code, 2 runs (179 atoms): 343 to 545 s each on 4 vCPUs (AMD EPYC, Intel Xeon).", "the molecule O₂ in each method, in our DFT code (2 atoms): 46 s on one H200.", "r²SCAN force constants by finite differences, in our DFT code (180 atoms): 285 s on 8 vCPUs (AMD EPYC).", "r²SCAN relaxation and single point, in our DFT code (180 atoms): 20 s on one H200.", "single points in r²SCAN, HSE06, DD-PBE0, HISS, with the search for lower states, in our DFT code (180 atoms): 137 s on one H200.", "single points in HSE06, with the search for lower states, in our DFT code (180 atoms): 42 s on one H200."]}